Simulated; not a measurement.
{"film": "amorphous In–Ga–Zn oxide (In:Ga:Zn = 2:3:1)", "defect": "two H in an oxygen vacancy", "method": "Plane-wave PAW DFT in VASP 6.6.1, with the potentials In_d, Ga_d_GW, Zn, O and H, at 450 eV, in a periodic amorphous cell of about 72 metal atoms, made self-consistent at the one k-point (¼, ¼, ¼). Each run begins with a rough one in PBEsol, which in a charged cell gives a BRMIX warning, as it starts from neutral atoms. Every run is a single point at a structure that r²SCAN relaxed in our DFT code, in a cell that a learned potential had quenched. A defect's structure is a minimum from a search about one site. It needn't be the lowest there, nor its charge the stable one. The cell has one defect for about 100 O, and a uniform background cancels any charge. Its O are matched to the perfect film's by the least movement, which also names any vacant site, and a distance from the defect is from the nearest of that site and its H. r²SCAN and LAK are meta-GGAs, and HSE06 is a screened hybrid. A shift is a core electron's binding energy, as XPS sees it, less its element's mean in the perfect cell. An initial-state shift has no hole, and is that of the depth of r²SCAN's 1s level, for the metals too. A shift with the hole comes from the cost in total energy of taking an electron from one atom's O 1s, In 3d, Ga 2p or Zn 2p shell and out of the cell, while the valence electrons relax, without spin, and the atoms and the other core electrons are held. That cost less the 1s level's depth is set against its mean over eight O, or two atoms of that metal, drawn at random from the perfect cell, and the difference is added to the initial-state shift. A defect's cell is aligned with the perfect one on the levels of the half of the atoms that lie furthest from the defect. The atoms described are any hydroxyl's O, the nearest metal to any H on metal and, where electrons are trapped, the nearby metal or pair of metals whose spheres gain most s electrons in r²SCAN. Beside an H, those must also match the metals that hold the electrons in our DFT code. If that leaves no O or no metal, the most changed one is added, which is that within 4 Å whose 1s level the defect moves most, up or down. In, Ga and Zn count as bonded to O within 2.65, 2.35 and 2.5 Å, and to H within 2.45, 2.2 and 2.25, and H to O within 1.3.", "film's_making": "The film is modelled by 8 cubic, periodic and stoichiometric cells of 174 atoms, with no surface and no hydrogen of their own. A learned potential cooled each from a melt, at 10 K/ps from 1,900 to 700 K, at no pressure. r²SCAN relaxed the cells to zero pressure, though a cube keeps a shear stress of about 1 GPa, and aged them: it put a vacancy (neutral, and +2) or a proton at each O, or a hydride beside each metal atom, relaxed, undid that and relaxed again, and kept any form that was over 0.04 eV lower with no O–O or metal–metal bond. A wider search can still find lower ones. A sputtered or ALD film isn't made so, and its structure may differ.", "known_errors": "An initial-state shift can have the wrong sign beside a defect: in our first 450 or so defects, r²SCAN's hole added 0.4 to 1.0 eV at a hydroxyl, and took 0.3 to 1.0 eV from a metal with trapped electrons, 0.2 ± 0.1 from a hydride's metal and 0.1 ± 0.2 from an O beside a vacancy. Beside a charged defect that was alone, with no free carriers, the shifts would be roughly 0.2 eV higher for each positive charge and lower for each negative one, which can be 100% of them, and that isn't added. The few drawn atoms leave the zero of the shifts with a hole unsure by about 0.04 eV, or 8% of a shift of 0.5 eV. In five defects' cells, a cutoff of 600 eV or four k-points moved r²SCAN's shifts by at most 0.01 eV, or 2% of their mean size. Between gases, such shifts were within about 5% of those of PySCF with all electrons, though each metal had only two or three gases. No larger cell was tried, and no second code has repeated a film.", "lab_check": "Against hydroxyls' measured O 1s shifts in eight crystalline hydroxides and oxyhydroxides, r²SCAN's were 14% (0.16 eV) off on average, mostly too small, which passes our bar of 25%. LAK's and HSE06's were 12% off. In amorphous InGaZnO₄, ZnGa₂O₄ and ZnAl₂O₄, seven separations of O 1s from a metal's line, less the same in that metal's own oxide, were 92% (0.23 eV) off in r²SCAN, which misses that bar, though the sources themselves scatter by 0.1 to 0.3 eV. The shifts of metal–metal bonds in GaSe and InSe had the right sign and were 33% too small, but are too few for a test. No shift at a vacancy or a hydride was checked.", "series": "XPS shifts: pairs of H in oxygen vacancies in amorphous In–Ga–Zn oxide (In:Ga:Zn = 2:3:1)", "cell": {"name": "cell 1, site 82", "atoms_with_no_defect": "In24 Ga36 Zn12 O102", "side_Å": 13.03, "film's_density_g/cm³": 5.81}, "charge": "+2", "hydrogen_is": "one H on metal and a hydroxyl", "metals_about_the_vacant_site_in_the_perfect_film": "In2GaZn", "atoms_within_4_Å_of_the_defect_or_described_below,_by_their_numbers_in_this_cell,_xyz_in_Å": "the vacant site: 0.22 0.07 -0.52; H 173: 0.00 0.00 0.00; H 174: 2.43 2.42 -1.92; O 89: 1.56 2.85 -1.81; Ga 30: 1.28 0.42 0.85; In 14: -1.79 -0.65 -0.26; O 86: 4.11 1.81 -2.81; O 101: 2.30 0.16 -0.70; O 108: -1.21 -0.06 -2.25; Zn 63: 1.87 -1.57 -1.36; In 23: -0.02 1.59 -2.49; O 123: -1.69 -0.05 1.85; In 20: 2.02 5.11 -1.94; O 90: 1.46 -0.82 2.24; O 96: -1.08 2.53 -0.82; In 12: 4.35 0.51 -1.09; O 95: 4.62 2.39 -0.11; O 102: -0.97 -2.57 -0.78; O 88: 1.26 2.14 1.42; In 10: 2.99 1.27 -4.50; O 139: 3.74 4.82 -3.04; Ga 28: 4.95 3.44 -3.21; O 112: 2.33 3.29 -4.84; In 1: 0.42 3.58 0.15; O 136: 1.01 0.75 -4.17; O 124: 2.37 4.72 0.26; Ga 45: 3.84 3.75 0.85; In 0: -0.57 -1.22 3.25; O 83: 1.08 -2.47 -2.81; O 167: -3.53 0.52 -0.41; O 132: 0.03 5.11 -1.37; O 150: -0.59 -3.02 2.09; O 105: 2.28 -3.09 -0.20; Ga 52: -1.76 -3.42 0.70; O 141: -3.18 -2.21 0.83", "atoms": [{"line": "O 1s of atom 89", "is": "a hydroxyl's O", "neighbours_(and_how_many_O_each_metal_has)": "In at 2.14 Å (5 O), In at 2.31 Å (6 O), In at 2.38 Å (6 O); H at 0.977 Å", "from_the_defect_Å": 0.98, "in_the_perfect_film": "In at 2.08 Å (6 O), In at 2.16 Å (6 O), In at 2.18 Å (6 O)", "moved_from_there_Å": 0.15, "initial-state_shift_in_r²SCAN_eV": 1.02, "of_which_the_change_from_the_perfect_film_eV": 1.76, "shift_with_the_hole_eV": {"r²SCAN": 1.49, "LAK": 1.67, "HSE06": 1.51}}, {"line": "Ga 2p of atom 30", "is": "the nearest metal to an H on metal", "neighbours": "O at 1.81, 1.87 and 1.87 Å; H at 1.60 Å; nearest metal Zn at 3.04 Å", "from_the_defect_Å": 1.6, "in_the_perfect_film": "O at 1.80, 1.84, 1.86 and 1.90 Å; nearest metal Zn at 2.79 Å", "moved_from_there_Å": 0.18, "initial-state_shift_in_r²SCAN_eV": 0.39, "of_which_the_change_from_the_perfect_film_eV": 0.56, "shift_with_the_hole_eV": {"r²SCAN": 0.16, "LAK": 0.16, "HSE06": 0.17}}], "other_atoms_within_4_Å": {"columns": "the atom (and its neighbours), its distance from the defect in Å, its initial-state shift in r²SCAN, and the change in that from the perfect film, in eV", "rows": ["In 14 (5 O and 1 H, was 6 O) 1.92 0.58 0.41", "O 86 (In2Ga) 2.00 0.32 0.22", "O 101 (InGaZn) 2.08 0.48 0.93", "O 108 (In2Ga) 2.25 0.18 0.46", "Zn 63 (3 O, was 4 O) 2.47 0.90 0.62", "In 23 (5 O, was 6 O) 2.50 0.50 0.61", "O 123 (In3Zn) 2.51 -0.11 0.09", "In 20 (6 O) 2.72 0.08 0.25", "O 90 (InGa2) 2.80 0.70 0.16", "O 96 (In4) 2.81 -0.08 0.34", "In 12 (5 O) 2.83 0.43 0.47", "O 95 (InGa2) 2.84 0.38 0.19", "O 102 (InGa2) 2.86 0.00 0.04", "O 88 (InGaZn) 2.86 0.24 0.22", "In 10 (5 O) 2.88 0.18 0.11", "O 139 (In2Ga2) 2.96 0.06 0.08", "Ga 28 (4 O) 3.01 -0.01 0.14", "O 112 (In2Ga) 3.05 -0.61 0.07", "In 1 (6 O) 3.11 0.05 0.44", "O 136 (In2Ga) 3.14 0.13 0.10", "O 124 (In3Ga) 3.17 0.55 0.24", "Ga 45 (4 O) 3.37 -0.04 0.08", "In 0 (6 O, was 5 O) 3.51 0.07 0.10", "O 83 (InGaZn) 3.53 0.32 0.15", "O 167 (In2Ga) 3.59 0.24 0.18", "O 132 (In3Zn) 3.65 -0.21 0.40", "O 150 (In2GaZn) 3.72 0.37 0.03", "O 105 (In2Zn2) 3.77 0.47 0.14", "Ga 52 (4 O) 3.91 -0.29 0.03", "O 141 (InGa2Zn) 3.96 0.23 0.18"]}, "initial-state_shifts_in_r²SCAN_of_the_cell's_100_O_other_than_a_hydroxyl's": {"mean_change_from_the_perfect_film_of_the_19_within_4_Å_eV": 0.22, "greatest_eV": {"here": 1.2, "at_the_same_sites_in_the_perfect_film": 1.22}, "number_over_+0.8_eV": {"here": 5, "at_the_same_sites_in_the_perfect_film": 3}}, "rough_addition_to_the_shifts_beside_the_defect_if_it_were_alone,_with_no_background_or_free_carriers,_as_a_point_charge_in_the_film's_calculated_static_permittivity_eV": 0.4, "mean_seconds_for_one_hole_on_16_vCPUs,_with_the_last_two_starting_from_r²SCAN's_orbitals": {"the start in PBEsol": 326, "r²SCAN": 512, "LAK": 602, "HSE06": 3628}, "run_times": ["r²SCAN ground state, with core levels and field gradients, in VASP, 2 runs (174 to 175 atoms): 530 to 813 s each on 16 vCPUs (AMD EPYC).", "single points with a core hole in r²SCAN, then LAK, then HSE06, in VASP, 2 runs (175 atoms): 5,069 to 5,070 s each on 16 vCPUs (AMD EPYC).", "LAK ground state, with core levels and field gradients, in VASP (175 atoms): 826 s on 16 vCPUs (Intel Xeon).", "HSE06 ground state, with core levels and field gradients, in VASP (175 atoms): 2,930 s on 16 vCPUs (AMD EPYC)."]}